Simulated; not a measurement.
{"material": "amorphous HfZnO₃ on Si", "family": "amorphous insulators on silicon, germanium and other cubic channels", "design": {"channel": "Si", "host": "Hf", "guest": "Zn", "share": 0.5, "nitrogen": 0}, "what": "one cell of amorphous HfZnO₃", "formula": "Hf23Zn23O69", "method": "Quenched from the melt with the learned potential PET-MAD, which also gave the vibrations, and relaxed with its cell in r²SCAN (our DFT code). The gap with vibrations is from one snapshot, so its difference from the gap at rest is noisy. A gap is at Γ. It passes over one filled level for every 20 anions, and up to as many empty ones that are spread over fewer than ten atoms. The optical permittivity is from r²SCAN in VASP.", "check_against_measurements": {"summary": "This method failed its check, against internal photoemission from one group on 12 channels and photoemission from seven groups on silicon. Between channels, a change in the insulator's conduction edge over the channel's valence edge was 0.68 eV off (root mean square), where 0.5 was allowed and predicting no change gives 0.70. A change of insulator was 0.69 eV off for electrons, against 0.64, and 0.87 for holes, against 0.92. Without silica, both were about twice as far off as predicting no change. Against internal photoemission, the conduction edges of insulators other than silica lay 0.5 eV too low on silicon, on average, and 0.5 eV too high on germanium. Barriers for holes were 0.7 eV too high on average, and Al₂O₃'s and HfO₂'s on silicon 0.9 to 2.3 eV too high. Nine of the alloy channels weren't compared, SiGe among them. The channel's gap, which the barrier for electrons subtracts, is unchecked, as are the density, the permittivity and the bonds.", "properties": {}}, "caveats": ["By our own rule, a cell is partly crystallised if its cations' strongest Bragg peak is over half a perfect crystal's. Glassy ones have 0.15 to 0.4 of it, and some lie between.", "The hybrid's gaps of these glasses can miss those of real films by about 2 eV either way. Silica's is 9.9 eV against a measured 8.9 (Afanas'ev and Stesmans, 2000)."], "quench_ps": 15.3, "partly_crystallised": false, "density_g_cm3": 7.76, "optical_permittivity_zz": 4.011, "gap_ev": {"r2scan": 3.319, "hse06": 4.479, "dielectric_dependent_pbe0": 5.211, "dielectric_dependent_pbe0_with_vibrations": 5.199}, "cations": {"Hf": {"anions_around": 6.13, "median_bond_angstrom": 2.097}, "Zn": {"anions_around": 4.13, "median_bond_angstrom": 1.975}}, "largest_force_left_ev_angstrom": 0.025, "structure_from_learned_potential": {"lattice_angstrom": [[11.286, 0.0, 0.0], [0.0, 11.286, 0.0], [0.0, 0.0, 11.286]], "sites_fractional": [["Hf", 0.774, 0.3639, 0.8866], ["O", 0.4883, 0.9646, 0.4421], ["O", 0.9156, 0.1892, 0.2365], ["O", 0.4585, 0.2097, 0.3559], ["O", 0.1488, 0.3165, 0.6112], ["O", 0.7917, 0.1857, 0.8536], ["Hf", 0.3035, 0.2282, 0.2358], ["Hf", 0.7674, 0.2925, 0.1919], ["O", 0.2953, 0.084, 0.6587], ["Zn", 0.6995, 0.5634, 0.3113], ["O", 0.4192, 0.3679, 0.6184], ["O", 0.9335, 0.37, 0.4695], ["Zn", 0.1618, 0.1186, 0.9509], ["Zn", 0.317, 0.3303, 0.9723], ["Zn", 0.0547, 0.7757, 0.4491], ["O", 0.3315, 0.8585, 0.1985], ["O", 0.8909, 0.7535, 0.863], ["Zn", 0.2176, 0.5624, 0.9483], ["O", 0.0026, 0.0475, 0.9027], ["O", 0.5707, 0.6103, 0.0392], ["Hf", 0.717, 0.6825, 0.9726], ["Hf", 0.0035, 0.0306, 0.2587], ["O", 0.6956, 0.2477, 0.3621], ["O", 0.2847, 0.4391, 0.8497], ["Hf", 0.5354, 0.1908, 0.0411], ["Hf", 0.3864, 0.5131, 0.7154], ["O", 0.0721, 0.5522, 0.7218], ["O", 0.0595, 0.5124, 0.9791], ["O", 0.0625, 0.4191, 0.2172], ["O", 0.7116, 0.0418, 0.4716], ["O", 0.876, 0.9344, 0.3457], ["O", 0.9318, 0.9266, 0.1213], ["O", 0.4284, 0.759, 0.5131], ["O", 0.0872, 0.2561, 0.8668], ["Zn", 0.7931, 0.2764, 0.5021], ["Zn", 0.5277, 0.7691, 0.6976], ["O", 0.5515, 0.1252, 0.6872], ["O", 0.7082, 0.8464, 0.0479], ["O", 0.2942, 0.5597, 0.5701], ["Hf", 0.9525, 0.49, 0.5954], ["Hf", 0.5448, 0.3657, 0.4078], ["O", 0.1747, 0.0895, 0.2216], ["Zn", 0.0791, 0.9034, 0.6731], ["O", 0.8173, 0.5965, 0.6407], ["O", 0.1156, 0.8354, 0.819], ["O", 0.1419, 0.8442, 0.0339], ["Zn", 0.058, 0.3308, 0.0417], ["Hf", 0.7974, 0.7827, 0.6884], ["O", 0.0159, 0.0935, 0.4355], ["O", 0.9413, 0.8369, 0.5726], ["Hf", 0.3536, 0.9221, 0.5589], ["Hf", 0.7883, 0.8389, 0.2121], ["Zn", 0.1337, 0.3857, 0.7677], ["Zn", 0.5391, 0.4585, 0.1], ["O", 0.0473, 0.0685, 0.6586], ["Hf", 0.5995, 0.085, 0.3429], ["O", 0.8254, 0.4584, 0.2477], ["O", 0.6344, 0.4005, 0.7964], ["Zn", 0.7087, 0.0914, 0.7235], ["Hf", 0.9292, 0.5271, 0.1198], ["Hf", 0.4152, 0.0798, 0.7934], ["O", 0.1961, 0.2608, 0.3858], ["Hf", 0.1608, 0.1483, 0.5393], ["O", 0.4224, 0.2286, 0.8895], ["O", 0.105, 0.8651, 0.3092], ["O", 0.0377, 0.6025, 0.4801], ["O", 0.6588, 0.329, 0.0347], ["O", 0.6349, 0.9185, 0.271], ["O", 0.5667, 0.5506, 0.4561], ["O", 0.8205, 0.5364, 0.9385], ["O", 0.2581, 0.0269, 0.4521], ["O", 0.7347, 0.7232, 0.341], ["O", 0.4143, 0.1088, 0.1509], ["O", 0.4128, 0.8935, 0.7358], ["O", 0.2882, 0.0068, 0.9199], ["O", 0.6629, 0.7775, 0.82], ["Zn", 0.0197, 0.2993, 0.3348], ["O", 0.0351, 0.6507, 0.1952], ["Zn", 0.6553, 0.5269, 0.6177], ["Zn", 0.5595, 0.2941, 0.6886], ["Zn", 0.2606, 0.9625, 0.3037], ["O", 0.8122, 0.9589, 0.7047], ["O", 0.4449, 0.8342, 0.9838], ["Zn", 0.5981, 0.8993, 0.9328], ["Zn", 0.2755, 0.3783, 0.5069], ["O", 0.2049, 0.2507, 0.0722], ["O", 0.8871, 0.3444, 0.0506], ["O", 0.8217, 0.6759, 0.1214], ["O", 0.5532, 0.0558, 0.9253], ["O", 0.6541, 0.1432, 0.1697], ["O", 0.5319, 0.6013, 0.7118], ["O", 0.4915, 0.6991, 0.2895], ["O", 0.9103, 0.3683, 0.7489], ["Hf", 0.9501, 0.1778, 0.7731], ["Hf", 0.8741, 0.0092, 0.5231], ["O", 0.2942, 0.6672, 0.7985], ["O", 0.6615, 0.7933, 0.5761], ["Zn", 0.4557, 0.7228, 0.1217], ["O", 0.3749, 0.4309, 0.3719], ["Hf", 0.9902, 0.8829, 0.9516], ["O", 0.2881, 0.6748, 0.0481], ["Hf", 0.2787, 0.8125, 0.9034], ["Hf", 0.5833, 0.8064, 0.4094], ["Zn", 0.1836, 0.6706, 0.6532], ["Hf", 0.1814, 0.7481, 0.1869], ["O", 0.4205, 0.3345, 0.1138], ["O", 0.6067, 0.426, 0.2532], ["O", 0.8467, 0.1676, 0.6177], ["O", 0.6556, 0.3631, 0.5561], ["Hf", 0.3919, 0.6082, 0.4112], ["Zn", 0.9675, 0.5938, 0.8531], ["O", 0.1953, 0.8213, 0.5704], ["Zn", 0.3748, 0.9678, 0.0744], ["Zn", 0.0961, 0.5418, 0.3304], ["O", 0.2434, 0.6404, 0.3185]]}, "structure_after_r2scan": {"lattice_angstrom": [[11.29, -0.105, 0.114], [-0.105, 11.487, -0.094], [0.114, -0.094, 11.079]], "sites_fractional": [["Hf", 0.7774, 0.3661, 0.8869], ["O", 0.4885, 0.9628, 0.4436], ["O", 0.9166, 0.1919, 0.2351], ["O", 0.4592, 0.2081, 0.3614], ["O", 0.1602, 0.3072, 0.6186], ["O", 0.7936, 0.1881, 0.8592], ["Hf", 0.3082, 0.2271, 0.2356], ["Hf", 0.7645, 0.2963, 0.1954], ["O", 0.2955, 0.0779, 0.6605], ["Zn", 0.6964, 0.5637, 0.3206], ["O", 0.428, 0.3733, 0.6072], ["O", 0.9382, 0.3715, 0.4734], ["Zn", 0.1631, 0.1204, 0.9579], ["Zn", 0.3203, 0.3301, 0.9706], ["Zn", 0.0469, 0.7752, 0.443], ["O", 0.3308, 0.8555, 0.1994], ["O", 0.8908, 0.7553, 0.8585], ["Zn", 0.2166, 0.5644, 0.9431], ["O", 0.0061, 0.047, 0.904], ["O", 0.5706, 0.6056, 0.0407], ["Hf", 0.7158, 0.6806, 0.9715], ["Hf", 0.001, 0.0368, 0.2549], ["O", 0.6959, 0.2467, 0.3685], ["O", 0.2851, 0.4369, 0.8488], ["Hf", 0.5381, 0.1892, 0.0407], ["Hf", 0.3817, 0.5128, 0.7112], ["O", 0.0719, 0.5504, 0.7209], ["O", 0.0578, 0.5189, 0.9796], ["O", 0.0609, 0.421, 0.2171], ["O", 0.7116, 0.0444, 0.4751], ["O", 0.8759, 0.9382, 0.3455], ["O", 0.9323, 0.929, 0.1174], ["O", 0.4264, 0.7563, 0.5106], ["O", 0.0843, 0.2579, 0.8742], ["Zn", 0.7962, 0.2765, 0.5077], ["Zn", 0.5236, 0.7667, 0.6967], ["O", 0.552, 0.1304, 0.6862], ["O", 0.7058, 0.8421, 0.0494], ["O", 0.2919, 0.5548, 0.564], ["Hf", 0.9474, 0.4945, 0.5982], ["Hf", 0.5436, 0.3623, 0.416], ["O", 0.1742, 0.0868, 0.2152], ["Zn", 0.0796, 0.9043, 0.6655], ["O", 0.8144, 0.6015, 0.6416], ["O", 0.1193, 0.8398, 0.812], ["O", 0.1385, 0.8337, 0.0303], ["Zn", 0.0576, 0.3307, 0.0508], ["Hf", 0.7947, 0.7861, 0.6865], ["O", 0.0177, 0.0951, 0.4346], ["O", 0.9378, 0.8404, 0.5696], ["Hf", 0.3498, 0.9188, 0.556], ["Hf", 0.7908, 0.8395, 0.2112], ["Zn", 0.1253, 0.3871, 0.7712], ["Zn", 0.5421, 0.4557, 0.1038], ["O", 0.0462, 0.0665, 0.6584], ["Hf", 0.6, 0.0846, 0.3464], ["O", 0.8232, 0.464, 0.2536], ["O", 0.6362, 0.4018, 0.8015], ["Zn", 0.7062, 0.0936, 0.7297], ["Hf", 0.9275, 0.5315, 0.123], ["Hf", 0.4152, 0.0757, 0.7928], ["O", 0.1957, 0.2589, 0.3844], ["Hf", 0.1639, 0.1454, 0.5403], ["O", 0.4234, 0.2236, 0.8897], ["O", 0.1005, 0.8654, 0.3047], ["O", 0.0386, 0.6064, 0.4844], ["O", 0.6598, 0.3274, 0.0362], ["O", 0.6394, 0.9213, 0.272], ["O", 0.5665, 0.5498, 0.4552], ["O", 0.8192, 0.5378, 0.9367], ["O", 0.2609, 0.0264, 0.4505], ["O", 0.7339, 0.7259, 0.34], ["O", 0.4159, 0.1065, 0.1515], ["O", 0.4091, 0.8907, 0.7346], ["O", 0.2873, 0.006, 0.924], ["O", 0.6611, 0.7744, 0.8206], ["Zn", 0.0228, 0.3, 0.3357], ["O", 0.0318, 0.6508, 0.2069], ["Zn", 0.6535, 0.5283, 0.6237], ["Zn", 0.5593, 0.2969, 0.6924], ["Zn", 0.2519, 0.9623, 0.2991], ["O", 0.8076, 0.961, 0.7078], ["O", 0.4442, 0.8345, 0.9795], ["Zn", 0.6013, 0.9003, 0.9348], ["Zn", 0.2736, 0.3779, 0.5025], ["O", 0.2061, 0.2534, 0.0758], ["O", 0.8863, 0.3512, 0.0534], ["O", 0.8259, 0.6796, 0.1169], ["O", 0.5573, 0.0539, 0.9218], ["O", 0.6542, 0.1457, 0.1709], ["O", 0.5267, 0.6013, 0.7153], ["O", 0.495, 0.6974, 0.2844], ["O", 0.9144, 0.3697, 0.7492], ["Hf", 0.9526, 0.1751, 0.7787], ["Hf", 0.8732, 0.0119, 0.5244], ["O", 0.2886, 0.6656, 0.7923], ["O", 0.6586, 0.795, 0.5753], ["Zn", 0.4535, 0.7207, 0.1159], ["O", 0.3773, 0.428, 0.365], ["Hf", 0.993, 0.8828, 0.9464], ["O", 0.2895, 0.6754, 0.0442], ["Hf", 0.2793, 0.8118, 0.8981], ["Hf", 0.5824, 0.8082, 0.4073], ["Zn", 0.1803, 0.6677, 0.6408], ["Hf", 0.1809, 0.7458, 0.1863], ["O", 0.4234, 0.3292, 0.1148], ["O", 0.6095, 0.4168, 0.2559], ["O", 0.85, 0.1684, 0.6209], ["O", 0.662, 0.3699, 0.559], ["Hf", 0.394, 0.6044, 0.4045], ["Zn", 0.9685, 0.5998, 0.8556], ["O", 0.193, 0.8183, 0.5621], ["Zn", 0.3755, 0.9652, 0.0758], ["Zn", 0.0983, 0.5421, 0.3319], ["O", 0.2476, 0.6364, 0.3117]]}, "run_times": ["r²SCAN and HSE06 on the channel's crystal in our DFT code (8 atoms): 26 s on 16 vCPUs (Intel Xeon).", "melt, quench and vibrations of the glass with PET-MAD, 6 runs (115 atoms): 2,592 to 3,859 s each on 4 vCPUs (AMD EPYC).", "r²SCAN relaxation of the glass in our DFT code, 6 runs (115 atoms): 152 to 586 s each on 16 vCPUs (AMD EPYC, Intel Xeon).", "levels of the glass in our DFT code, once with HSE06 and twice with dielectric-dependent PBE0, 6 runs (115 atoms): 566 to 1,072 s each on 16 vCPUs (AMD EPYC, Intel Xeon).", "melt and quench of the insulator on the channel with PET-MAD, 10 runs (229 atoms): 698 to 1,132 s each on 16 vCPUs (AMD EPYC, Intel Xeon).", "r²SCAN relaxation of the stack in our DFT code, 10 runs (229 atoms): 133 to 486 s each on 16 vCPUs (AMD EPYC, Intel Xeon)."]}